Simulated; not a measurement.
{"formula": "PaAsSe", "space_group": "I4/mmm", "property": "band gap", "method": {"name": "HSE06, without phonons or spin–orbit coupling", "program": "dft", "known_error": "In our tests HSE06 left no gap in two magnets that are measured to have one of about 1 eV or more."}, "notes": ["The calculation keeps the crystal's symmetry, so it could miss a gap that needs orbitals or charges to order, or atoms to pair.", "The remaining notes are on the crystal's structure and ground state.", "Few compounds of Pa have been made, so a missing competing phase is likelier than usual.", "A partly filled 5f shell has several states in r²SCAN, and a calculation can end in one that is up to 0.1 eV per atom above the lowest, with another gap and another ranking of the magnetic orders. In our tests, r²SCAN's volumes for metals with moments on uranium, plutonium or americium ran from 6% too small to 15% too large.", "The ground state's moments on protactinium are the spins alone, without the orbital moments that spin–orbit coupling brings. The real moments on protactinium, and their order, may be quite different, and in many such metals they vanish.", "DFT can miss strong correlation in the 5f bands of protactinium, so the real states at the Fermi level may be quite different.", "r²SCAN can give a metal moments that are too large, or that the real one lacks, and can choose the wrong order."], "caution": "The crystal's structure or ground state is in some doubt; see the notes after the results.", "values": {"band_gap_eV": 0.0, "sizes_of_the_largest_moments_within_atomic_spheres_μB": {"Pa": 0.89}}, "structure": {"cell": {"a": 4.052, "c": 16.512}, "sites": [["Pa", "4e", 0, 0, 0.1294], ["As", "4c", 0, 0.5, 0], ["Se", "4e", 0, 0, 0.3144]], "relaxed_in": "r²SCAN", "starting_structure": "a calculated one from the Open Quantum Materials Database"}, "ground_state": {"method": "r²SCAN", "program": "dft", "energy_above_hull_meV_per_atom": 33, "band_gap_eV": 0.0, "band_gap_with_spin_orbit_eV": 0.0, "magnetic_order": "antiferromagnetic"}, "notes_on_the_results": {"notes": ["The remaining notes are on the crystal's structure and ground state.", "In its magnetic order, a distortion strains the crystal by up to 0.9%, which is averaged out in the structure that is given.", "Spin–orbit coupling takes the ground state's density of states at the Fermi level from 0.46 to 0.76 per eV per atom. So large a change may come from a sharp peak, and is then unreliable."]}, "run_times": {"this_property": ["HSE06 single point with band energies, 2 runs (12 atoms, 64 k-points, bands at 13 k-points, spin-polarised): 14 to 75 min each on 16 vCPUs.", "PBEsol+U single point, 4 runs (12 atoms, 10 k-points, spin-polarised): 15 s to 3.5 min each on 4 vCPUs (Intel Xeon), summing to 4.5 min.", "PBEsol+U search for the lowest filling of the orbitals (12 atoms, 10 k-points, spin-polarised, light settings): 4.5 min on 4 vCPUs (Intel Xeon).", "Together these used 24 vCPU-hours."]}}